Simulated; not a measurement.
{"formula": "C26H31NO3", "space_group": "P1", "property": "electric field gradients and quadrupole couplings", "method": {"name": "r²SCAN+rVV10", "program": "dft", "known_error": "In our tests on 74 crystals, 83 quadrupole couplings of various elements lay typically 10% from the measured ones, and within 25% four times in five, though small ones can be far off."}, "notes": ["The gradients are for atoms at rest. Vzz is the tensor's principal value of largest size. A coupling is the size of eQVzz/h, for the isotope's tabulated quadrupole moment Q (Stone, IAEA, INDC(NDS)-0833, 2021). A site's number counts its element's sites in the structure's order.", "Our tests had no ²H, and no ¹⁴N in a molecule. Where water or a CH₃, NH₃ or NH₄ group turns, a measured coupling is an average, and can be far smaller.", "The remaining notes are on the crystal's structure and ground state.", "In a crystal of molecules, the gap in r²SCAN+rVV10 was typically 35 to 45% narrower than by G₀W₀ in our tests."], "caution": "Some of these results are doubtful; see the notes after them.", "structure": {"cell": {"a": 5.667, "b": 8.793, "c": 11.271, "alpha": 109.18, "beta": 93.99, "gamma": 100.91}, "sites": [["C", "1a", 0, 0, 0], ["C", "1a", -0.0008, 0.0476, 0.4042], ["C", "1a", -0.0009, 0.5068, 0.5205], ["C", "1a", 0.0467, 0.882, 0.8759], ["C", "1a", 0.0487, 0.6366, 0.4573], ["C", "1a", 0.0513, 0.5856, 0.6644], ["C", "1a", 0.0979, 0.1161, 0.532], ["C", "1a", 0.1804, 0.3764, 0.0123], ["C", "1a", 0.2338, 0.1312, 0.0689], ["C", "1a", 0.2499, 0.4937, 0.9563], ["C", "1a", 0.3034, 0.2499, 0.0004], ["C", "1a", 0.4428, 0.4851, 0.8862], ["C", "1a", 0.4904, 0.2385, 0.9258], ["C", "1a", 0.5605, 0.356, 0.8693], ["C", "1a", 0.6045, 0.37, 0.3628], ["C", "1a", 0.613, 0.9558, 0.4628], ["C", "1a", 0.6228, 0.5496, 0.5969], ["C", "1a", 0.6389, 0.8852, 0.2323], ["C", "1a", 0.6671, 0.5032, 0.3034], ["C", "1a", 0.712, 0.0211, 0.5903], ["C", "1a", 0.7281, 0.4227, 0.4993], ["C", "1a", 0.755, 0.9669, 0.3684], ["C", "1a", 0.8137, 0.7813, 0.7895], ["C", "1a", 0.9141, 0.9076, 0.0862], ["C", "1a", 0.9415, 0.5652, 0.3176], ["C", "1a", 0.9557, 0.1026, 0.6254], ["H", "1a", 0.0226, 0.4613, 0.2697], ["H", "1a", 0.0346, 0.1565, 0.7248], ["H", "1a", 0.0312, 0.385, 0.0677], ["H", "1a", 0.0749, 0.494, 0.7082], ["H", "1a", 0.1133, 0.058, 0.3325], ["H", "1a", 0.1061, 0.4144, 0.4847], ["H", "1a", 0.1611, 0.8035, 0.8952], ["H", "1a", 0.1513, 0.9525, 0.8253], ["H", "1a", 0.1559, 0.5934, 0.9704], ["H", "1a", 0.2116, 0.6871, 0.6975], ["H", "1a", 0.2028, 0.2005, 0.1645], ["H", "1a", 0.2449, 0.6843, 0.4693], ["H", "1a", 0.2878, 0.1795, 0.5588], ["H", "1a", 0.3807, 0.0695, 0.0786], ["H", "1a", 0.4076, 0.3335, 0.3598], ["H", "1a", 0.4217, 0.8963, 0.4357], ["H", "1a", 0.4463, 0.8865, 0.2229], ["H", "1a", 0.4996, 0.5797, 0.8457], ["H", "1a", 0.4745, 0.4911, 0.6354], ["H", "1a", 0.5811, 0.137, 0.9122], ["H", "1a", 0.5548, 0.6345, 0.5581], ["H", "1a", 0.5865, 0.608, 0.3495], ["H", "1a", 0.588, 0.4543, 0.2034], ["H", "1a", 0.5991, 0.0088, 0.662], ["H", "1a", 0.6562, 0.7569, 0.1952], ["H", "1a", 0.6615, 0.2594, 0.3056], ["H", "1a", 0.7094, 0.3476, 0.8136], ["H", "1a", 0.7134, 0.313, 0.5267], ["H", "1a", 0.8599, 0.0624, 0.9822], ["H", "1a", 0.9867, 0.6561, 0.2711], ["H", "1a", 0.9713, 0.7422, 0.5057], ["O", "1a", 0.6193, 0.8255, 0.8028], ["O", "1a", 0.7409, 0.9683, 0.15], ["O", "1a", 0.9965, 0.7966, 0.101], ["N", "1a", 0.8289, 0.643, 0.6962]], "relaxed_in": "r²SCAN+rVV10", "starting_structure": "a measured one from the Crystallography Open Database"}, "values": {"sites": {"C1": {"Vzz_1e21_V_per_m2": -1.06, "asymmetry": 0.57}, "C2": {"Vzz_1e21_V_per_m2": 2.6, "asymmetry": 0.18}, "C3": {"Vzz_1e21_V_per_m2": 0.47, "asymmetry": 0.68}, "C4": {"Vzz_1e21_V_per_m2": 0.75, "asymmetry": 0.72}, "C5": {"Vzz_1e21_V_per_m2": -0.33, "asymmetry": 0.82}, "C6": {"Vzz_1e21_V_per_m2": 3.25, "asymmetry": 0.21}, "C7": {"Vzz_1e21_V_per_m2": 3.02, "asymmetry": 0.14}, "C8": {"Vzz_1e21_V_per_m2": 2.81, "asymmetry": 0.22}, "C9": {"Vzz_1e21_V_per_m2": -0.91, "asymmetry": 1.0}, "C10": {"Vzz_1e21_V_per_m2": 3.32, "asymmetry": 0.02}, "C11": {"Vzz_1e21_V_per_m2": 2.76, "asymmetry": 0.42}, "C12": {"Vzz_1e21_V_per_m2": 3.11, "asymmetry": 0.04}, "C13": {"Vzz_1e21_V_per_m2": 2.78, "asymmetry": 0.15}, "C14": {"Vzz_1e21_V_per_m2": 3.01, "asymmetry": 0.18}, "C15": {"Vzz_1e21_V_per_m2": -0.38, "asymmetry": 0.71}, "C16": {"Vzz_1e21_V_per_m2": 2.72, "asymmetry": 0.16}, "C17": {"Vzz_1e21_V_per_m2": 2.94, "asymmetry": 0.05}, "C18": {"Vzz_1e21_V_per_m2": 4.71, "asymmetry": 0.29}, "C19": {"Vzz_1e21_V_per_m2": -0.53, "asymmetry": 0.46}, "C20": {"Vzz_1e21_V_per_m2": 3.2, "asymmetry": 0.03}, "C21": {"Vzz_1e21_V_per_m2": 0.69, "asymmetry": 0.62}, "C22": {"Vzz_1e21_V_per_m2": 2.72, "asymmetry": 0.45}, "C23": {"Vzz_1e21_V_per_m2": 3.33, "asymmetry": 0.48}, "C24": {"Vzz_1e21_V_per_m2": -3.89, "asymmetry": 0.92}, "C25": {"Vzz_1e21_V_per_m2": -0.49, "asymmetry": 0.14}, "C26": {"Vzz_1e21_V_per_m2": 2.94, "asymmetry": 0.12}, "H1": {"Vzz_1e21_V_per_m2": 2.72, "asymmetry": 0.02, "isotope": "2H", "quadrupole_coupling_size_MHz": 0.188, "highest_NQR_line_MHz": 0.142}, "H2": {"Vzz_1e21_V_per_m2": 2.84, "asymmetry": 0.06, "isotope": "2H", "quadrupole_coupling_size_MHz": 0.196, "highest_NQR_line_MHz": 0.15}, "H3": {"Vzz_1e21_V_per_m2": 2.87, "asymmetry": 0.06, "isotope": "2H", "quadrupole_coupling_size_MHz": 0.198, "highest_NQR_line_MHz": 0.152}, "H4": {"Vzz_1e21_V_per_m2": 2.63, "asymmetry": 0.05, "isotope": "2H", "quadrupole_coupling_size_MHz": 0.182, "highest_NQR_line_MHz": 0.139}, "H5": {"Vzz_1e21_V_per_m2": 2.9, "asymmetry": 0.07, "isotope": "2H", "quadrupole_coupling_size_MHz": 0.2, "highest_NQR_line_MHz": 0.154}, "H6": {"Vzz_1e21_V_per_m2": 2.75, "asymmetry": 0.01, "isotope": "2H", "quadrupole_coupling_size_MHz": 0.19, "highest_NQR_line_MHz": 0.143}, "H7": {"Vzz_1e21_V_per_m2": 2.74, "asymmetry": 0.06, "isotope": "2H", "quadrupole_coupling_size_MHz": 0.189, "highest_NQR_line_MHz": 0.145}, "H8": {"Vzz_1e21_V_per_m2": 2.68, "asymmetry": 0.05, "isotope": "2H", "quadrupole_coupling_size_MHz": 0.185, "highest_NQR_line_MHz": 0.141}, "H9": {"Vzz_1e21_V_per_m2": 2.81, "asymmetry": 0.06, "isotope": "2H", "quadrupole_coupling_size_MHz": 0.194, "highest_NQR_line_MHz": 0.148}, "H10": {"Vzz_1e21_V_per_m2": 2.61, "asymmetry": 0.06, "isotope": "2H", "quadrupole_coupling_size_MHz": 0.18, "highest_NQR_line_MHz": 0.138}, "H11": {"Vzz_1e21_V_per_m2": 2.73, "asymmetry": 0.03, "isotope": "2H", "quadrupole_coupling_size_MHz": 0.189, "highest_NQR_line_MHz": 0.143}, "H12": {"Vzz_1e21_V_per_m2": 2.78, "asymmetry": 0.03, "isotope": "2H", "quadrupole_coupling_size_MHz": 0.192, "highest_NQR_line_MHz": 0.146}, "H13": {"Vzz_1e21_V_per_m2": 2.87, "asymmetry": 0.05, "isotope": "2H", "quadrupole_coupling_size_MHz": 0.198, "highest_NQR_line_MHz": 0.152}, "H14": {"Vzz_1e21_V_per_m2": 2.67, "asymmetry": 0.02, "isotope": "2H", "quadrupole_coupling_size_MHz": 0.184, "highest_NQR_line_MHz": 0.139}, "H15": {"Vzz_1e21_V_per_m2": 2.75, "asymmetry": 0.02, "isotope": "2H", "quadrupole_coupling_size_MHz": 0.19, "highest_NQR_line_MHz": 0.144}, "H16": {"Vzz_1e21_V_per_m2": 2.85, "asymmetry": 0.07, "isotope": "2H", "quadrupole_coupling_size_MHz": 0.197, "highest_NQR_line_MHz": 0.151}, "H17": {"Vzz_1e21_V_per_m2": 2.66, "asymmetry": 0.1, "isotope": "2H", "quadrupole_coupling_size_MHz": 0.184, "highest_NQR_line_MHz": 0.143}, "H18": {"Vzz_1e21_V_per_m2": 2.84, "asymmetry": 0.05, "isotope": "2H", "quadrupole_coupling_size_MHz": 0.196, "highest_NQR_line_MHz": 0.15}, "H19": {"Vzz_1e21_V_per_m2": 2.73, "asymmetry": 0.05, "isotope": "2H", "quadrupole_coupling_size_MHz": 0.189, "highest_NQR_line_MHz": 0.144}, "H20": {"Vzz_1e21_V_per_m2": 2.81, "asymmetry": 0.07, "isotope": "2H", "quadrupole_coupling_size_MHz": 0.194, "highest_NQR_line_MHz": 0.149}, "H21": {"Vzz_1e21_V_per_m2": 2.7, "asymmetry": 0.05, "isotope": "2H", "quadrupole_coupling_size_MHz": 0.186, "highest_NQR_line_MHz": 0.142}, "H22": {"Vzz_1e21_V_per_m2": 2.72, "asymmetry": 0.02, "isotope": "2H", "quadrupole_coupling_size_MHz": 0.188, "highest_NQR_line_MHz": 0.142}, "H23": {"Vzz_1e21_V_per_m2": 2.74, "asymmetry": 0.02, "isotope": "2H", "quadrupole_coupling_size_MHz": 0.189, "highest_NQR_line_MHz": 0.143}, "H24": {"Vzz_1e21_V_per_m2": 2.83, "asymmetry": 0.07, "isotope": "2H", "quadrupole_coupling_size_MHz": 0.196, "highest_NQR_line_MHz": 0.15}, "H25": {"Vzz_1e21_V_per_m2": 2.63, "asymmetry": 0.09, "isotope": "2H", "quadrupole_coupling_size_MHz": 0.182, "highest_NQR_line_MHz": 0.14}, "H26": {"Vzz_1e21_V_per_m2": 2.7, "asymmetry": 0.02, "isotope": "2H", "quadrupole_coupling_size_MHz": 0.186, "highest_NQR_line_MHz": 0.14}, "H27": {"Vzz_1e21_V_per_m2": 2.88, "asymmetry": 0.06, "isotope": "2H", "quadrupole_coupling_size_MHz": 0.199, "highest_NQR_line_MHz": 0.152}, "H28": {"Vzz_1e21_V_per_m2": 2.65, "asymmetry": 0.01, "isotope": "2H", "quadrupole_coupling_size_MHz": 0.183, "highest_NQR_line_MHz": 0.138}, "H29": {"Vzz_1e21_V_per_m2": 2.75, "asymmetry": 0.03, "isotope": "2H", "quadrupole_coupling_size_MHz": 0.19, "highest_NQR_line_MHz": 0.144}, "H30": {"Vzz_1e21_V_per_m2": 2.7, "asymmetry": 0.02, "isotope": "2H", "quadrupole_coupling_size_MHz": 0.186, "highest_NQR_line_MHz": 0.141}, "H31": {"Vzz_1e21_V_per_m2": 2.67, "asymmetry": 0.02, "isotope": "2H", "quadrupole_coupling_size_MHz": 0.184, "highest_NQR_line_MHz": 0.139}, "O1": {"Vzz_1e21_V_per_m2": -14.6, "asymmetry": 0.31, "isotope": "17O", "quadrupole_coupling_size_MHz": 9.02, "highest_NQR_line_MHz": 2.66}, "O2": {"Vzz_1e21_V_per_m2": 15.5, "asymmetry": 0.37, "isotope": "17O", "quadrupole_coupling_size_MHz": 9.62, "highest_NQR_line_MHz": 2.81}, "O3": {"Vzz_1e21_V_per_m2": -14.5, "asymmetry": 0.05, "isotope": "17O", "quadrupole_coupling_size_MHz": 8.96, "highest_NQR_line_MHz": 2.69}, "N": {"Vzz_1e21_V_per_m2": -8.53, "asymmetry": 0.13, "Vzz_axis": "at 86° to its shortest bond (to C)", "isotope": "14N", "quadrupole_coupling_size_MHz": 4.21, "highest_NQR_line_MHz": 3.3}}}, "ground_state": {"method": "r²SCAN+rVV10", "program": "dft", "energy_above_hull_meV_per_atom": 128, "magnetic_order": "none"}, "notes_on_the_results": {"notes": ["By Löwdin's projections, N's p orbital along the axis of Vzz holds 1.58 electrons, and the two across it 1.17 each on average. These counts move charge from anions to cations, so they compare only between sites with like neighbours, and to about 0.03 electron. In our tests such counts followed large changes of a gradient, but not always those of about 10%.", "Where the asymmetry is near 1, Vzz's sign and axis say little.", "The remaining notes are on the crystal's structure and ground state.", "Its volume ends 7% smaller than in the measured structure from which it began. The calculation leaves out thermal and zero-point expansion."]}, "run_times": {"this_property": ["r²SCAN+rVV10 single point with electric field gradients (61 atoms, 96 k-points): 41 s on 16 vCPUs (AMD EPYC).", "r²SCAN+rVV10 single point (61 atoms, 96 k-points): 58 s on 16 vCPUs (AMD EPYC).", "Together these used 26 vCPU-minutes."]}}